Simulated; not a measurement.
{"formula": "BaAg2GeSeS3", "space_group": "Cm", "property": "orbital make-up of the electronic states", "method": {"name": "r²SCAN+rVV10, with Löwdin's projections of the states", "program": "our DFT code", "known_error": "In our tests on 61 crystals, our DFT code and VASP agreed within 0.05 eV on a centre and 1 point on a share nine times in ten, but another choice of orbitals often changes a share by 10 to 60% of itself, and typically moves a centre by 0.1 eV, or by 0.3 for an early metal's d and 0.7 for a metal's p."}, "notes": ["Our DFT code projects the states on free atoms' orbitals, made orthogonal by Löwdin's method, and our own script averages over energy, so counts and shares are approximate.", "A shell's centre is the mean energy of the middle 80% of its filled states, over all its element's atoms, and its marks are the means around their 10% and 90% points. Its count includes its share of the bonds, so a formally empty shell has one too.", "Energies are from the valence-band top, and states are counted down to −12 eV, or −17 for Ba 5p, Ge 4s, Ge 4p, Se 4p and S 3p. A shell may have gaps between its marks, so its centre is a mean and needn't be a level. Weight in a distant band can pull a mark far out, and the centre too.", "The shares of the highest filled and the lowest empty state are means over any states that are degenerate with them. Those within 0.3 eV can differ, since a flatter band nearby can outweigh that state.", "The empty d shell of Ba is projected on for the shares, and not for the counts.", "The d shell of Ba is wide enough to take in part of the neighbours' states, so its weight in the filled states can be too high.", "These states are calculated without spin–orbit coupling, which would split Ba 5p and Se 4p.", "The remaining notes are on the crystal's structure and ground state.", "r²SCAN+rVV10 puts Cu's and Ag's filled d levels too high, so such a compound's gap is typically 0.6 to 1.1 eV too narrow, and can close."], "caution": "Some of these results are doubtful; see the notes after them.", "values": {"filled_shells": {"Ag 4d": {"electrons_per_atom": 9.8, "centre_eV": -3.97, "lower_mark_eV": -5.2, "upper_mark_eV": -2.3}, "Ba 5p": {"electrons_per_atom": 6.0, "centre_eV": -13.3, "lower_mark_eV": -14.0, "upper_mark_eV": -12.8}, "Ge 4s": {"electrons_per_atom": 1.2, "centre_eV": -11.06, "lower_mark_eV": -15.2, "upper_mark_eV": -7.5}, "Ge 4p": {"electrons_per_atom": 2.2, "centre_eV": null, "lower_mark_eV": null, "upper_mark_eV": -3.2}, "Se 4p": {"electrons_per_atom": 4.8, "centre_eV": -3.23, "lower_mark_eV": -5.9, "upper_mark_eV": -1.2}, "S 3p": {"electrons_per_atom": 4.9, "centre_eV": -3.59, "lower_mark_eV": -6.2, "upper_mark_eV": -1.5}}, "shares_within_0.3_eV_of_the_valence_band_top_percent": {"S 3p": 48, "Ag 4d": 26, "Se 4p": 21, "Ge 4p": 1, "the rest": 3}, "shares_within_0.3_eV_of_the_conduction_band_bottom_percent": {"S 3p": 8, "Ge 4s": 8, "Ba 5d": 3, "Se 4p": 3, "Ag 4d": 1, "the rest": 77}, "shares_of_the_highest_filled_state_percent": {"S 3p": 50, "Ag 4d": 26, "Se 4p": 21, "the rest": 2}, "shares_of_the_lowest_empty_state_percent": {"Ge 4s": 8, "S 3p": 3, "Ba 5d": 3, "Se 4p": 1, "Ag 4d": 1, "the rest": 84}}, "structure": {"cell": {"a": 8.077, "b": 9.672, "c": 6.331, "beta": 129.19}, "sites": [["Ag", "4b", 0, 0.2428, 0], ["Ba", "2a", 0.5018, 0, 0.487], ["Ge", "2a", 0.0178, 0, 0.51], ["Se", "2a", 0.6597, 0, 0.1103], ["S", "2a", 0.0416, 0, 0.8787], ["S", "4b", 0.1689, 0.1897, 0.5043]], "relaxed_in": "r²SCAN+rVV10", "starting_structure": "a calculated one from the Open Quantum Materials Database"}, "ground_state": {"method": "r²SCAN+rVV10", "program": "our DFT code", "energy_above_hull_meV_per_atom": 5, "magnetic_order": "none"}, "notes_on_the_results": {"notes": ["Part of Ge 4p lies far down, among the s bands, which pull its lower mark down to −13.9 eV, and can pull its centre too, which comes out at −7.33 eV, so neither is given as a value.", "The highest energy at which Ba 5p holds most of the states is −12.62 eV, and the next band begins 3.90 eV above that.", "The rest of the states lies in shells that aren't named, such as most elements' outer s, or in no orbital, as between the atoms. At the conduction-band bottom it is so large that the named shells are a poor description. Most metals' empty p shells aren't projected on, so their neighbours' counts and shares take in part of that weight."]}, "run_times": {"this_property": ["Our DFT code, r²SCAN+rVV10 single point with density of states, 2 runs (8 atoms, 6×6×6 k-mesh, 1,452-point k-mesh for the density of states): 48 to 54 s each on 16 vCPUs (AMD EPYC).", "Of these, the runs added for the analysis of the shells (methods run: r²SCAN+rVV10) used 13 vCPU-minutes.", "Of these, the runs added for the analysis of the band edges (methods run: r²SCAN+rVV10) used 14 vCPU-minutes.", "A calculation may also rest on runs that weren't added for it."]}}